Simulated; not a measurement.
{"formula": "LaY2In", "space_group": "Immm", "property": "optical response and colour of a metal", "method": {"name": "r²SCAN", "program": "dft", "known_error": "In our tests on 21 metals, its reflectance near 633 nm missed the measured one by 4 percentage points in the median, but by 19 to 28 in copper, TiN and AuAl₂, and in an earlier test by 38 in VN."}, "notes": ["The spectrum is that of independent particles, without local fields or spin–orbit coupling. The free electrons' damping isn't calculated, but taken as 0.1 eV. The transitions between bands are smeared by 0.1 eV, and their lifetimes, which would smooth peaks and dips, are left out.", "A reflectance is a flat surface's at normal incidence, and the colour is that of its mirror reflection in daylight. They and ε are means over polarisations. The film is free-standing and has that mean ε, and the sunlight is AM1.5G. The sphere is far smaller than the wavelength, and a value for a range is a mean over photon energy. The dip is the lowest clear local minimum from 390 to 750 nm, and its place is only rough.", "r²SCAN misplaces the f levels of La, so the transitions from or to them are unreliable.", "The lowest plasmon is taken as the first energy at which ε₁ rises through zero with an ε₂ under 2, or under 5 if that zero is sharp. The strongest peak of energy loss can lie far higher. Over 8 eV ε₁ often grazes zero, so the plasmon can be many eV wide, and another zero could have counted. Its energy hasn't been tested against measurement."], "values": {"unscreened_plasma_energy_of_free_electrons_eV": 3.08, "least_unscreened_plasma_energy_over_polarisations_eV": 2.67, "polarisation_of_plasmon_and_onset": "along a", "lowest_plasmon_eV": 11.91, "interband_onset_eV": null, "reflectance_percent": {"450 nm": 53, "550 nm": 55, "633 nm": 57, "650 nm": 57}, "permittivity_at_633_nm": {"ε1": -3.4, "ε2": 20}, "dip_in_reflectance": {"wavelength_nm": 420, "reflectance_percent": 51}, "interband_ε2": {"0.5 eV": 51, "0.75 eV": 33, "1 eV": 33, "1.25 eV": 30, "1.5 eV": 23, "2 eV": 19, "3 eV": 11, "5 eV": 4.8}, "plasmonic_quality_−ε1/ε2_at_633_nm": 0.17, "colour_CIELAB": {"L*": 79, "a*": 1, "b*": 2, "C*": 2}, "sunlight_absorbed_by_an_opaque_piece_percent": 42, "daylight_through_a_10_nm_film_percent": 26, "width_of_hyperbolic_range_eV": 0.0, "absorption_of_a_small_sphere_in_water_um2_per_um3": {"400 to 700 nm": 19, "700 to 1350 nm": 5.6}, "mean_interband_ε2_from_800_to_2500_nm": 33}, "structure": {"cell": {"a": 3.911, "b": 5.625, "c": 11.653}, "sites": [["La", "2a", 0, 0, 0], ["Y", "4j", 0.5, 0, 0.2824], ["In", "2c", 0.5, 0.5, 0]], "relaxed_in": "r²SCAN", "starting_structure": "a calculated one from the Alexandria database"}, "ground_state": {"method": "r²SCAN", "program": "dft", "energy_above_hull_meV_per_atom": 73, "magnetic_order": "none"}, "notes_on_the_results": {"notes": ["The free electrons' plasma energy is 3.08 eV (3.5 along a, 3.0 along b and 2.7 along c). The plasmon is given for light polarised along a, where the crystal conducts best. That polarisation's ε₁ first rises through zero at 0.66 eV, but with an ε₂ of 33 that is too damped to count as a plasmon. The lowest zero that is sharp, or has little loss, is the plasmon at 11.91 eV.", "Up to 8 eV, the mean ε₂ of the transitions between bands has a local peak of 4.1 at 6.2 eV. For light polarised along a, the ε₂ of the transitions between bands is already over 1 at 0.3 eV, the lowest energy that is looked at, so no onset is given. A clear window, in which it stays under 1 just above the plasmon, is looked for only where the plasmon lies under 5 eV.", "At 633 nm, depending on the polarisation, it reflects 56% along a, 57% along b and 59% along c, a contrast of 3 points.", "The absorption of a small sphere of it in water has no strong, clear peak between 0.5 and 5 eV, but rises to 98 μm² per μm³ by 5 eV. The sphere's plasmon needs ε₁ near −3.5 and a small ε₂.", "From 0.66 eV to 0.88 eV, ε₁ is negative for one polarisation and positive for another, and that is the widest of several such stretches. But to count as hyperbolic it has to be larger in size than ε₂ in both, and no such range is 0.05 eV wide. Within that stretch it comes nearest at 0.84 eV, where ε is 3.1 + 30i along a, 0.34 + 29i along b and −3.3 + 30i along c."]}, "run_times": {"this_property": ["r²SCAN single point with independent-particle optics (4 atoms, 480 k-points, 240-point k-mesh for the optics, 81 bands, k·p interpolation between the k-points): 71 s on 4 vCPUs (Intel Xeon)."]}}